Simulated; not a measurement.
{"formula": "Ca3SbN", "space_group": "Pm-3m", "property": "phonon spectrum", "method": {"name": "harmonic phonons by finite displacements in r²SCAN", "program": "The DFT code for the forces and phonopy 4.13 for the interpolation, with our own scripts for the force constants and sums", "known_error": "In our tests of r²SCAN on insulators without moments, the highest optical frequency at Γ, without any longitudinal shift, was typically 1.3% from the measured one (91 crystals) and the entropy at 298 K 1.2% (62), with nine in ten within about 6 and 4%, but one soft polar mode was 30% too low."}, "notes": ["The force constants are from frozen waves at 6 distinct wavevectors, on a superlattice that is at least 16 Å across.", "The LO–TO splitting is from Born charges and ε∞ found by perturbation theory with r²SCAN.", "The optical frequencies at Γ are without the shift of the longitudinal modes.", "The sums over the modes are given whether or not the crystal survives to each temperature, and leave out anharmonicity and thermal expansion.", "An instability between the calculated wavevectors could be missed, as could a weak one to a uniform strain.", "The Debye temperature is that of a Debye spectrum with the same mean frequency, and can lie far from the usual one, which rests on the sound waves.", "The dispersion's lines are in the reciprocal axes of the conventional cell, and run from Γ up to the wave that doubles the primitive cell. A point with * is interpolated, which is least sure for the lowest branches, and can make a real mode imaginary. At ζ = 0 the longitudinal modes have their shift for that direction.", "The values leave out spin–orbit coupling.", "The remaining notes are on the crystal's structure and ground state.", "With spin–orbit coupling a gap in r²SCAN is usually too narrow, so it needn't be nearer the real one than the gap without."], "caution": "The crystal's structure or ground state is in some doubt; see the notes after the results.", "structure": {"cell": {"a": 4.846}, "sites": [["Ca", "3c", 0, 0.5, 0.5], ["Sb", "1a", 0, 0, 0], ["N", "1b", 0.5, 0.5, 0.5]], "relaxed_in": "r²SCAN", "starting_structure": "a calculated one from the Materials Project"}, "values": {"has_imaginary_modes": false, "highest_frequency_cm-1": 476, "optical_frequencies_at_gamma_cm-1": [115, 115, 115, 148, 148, 148, 253, 253, 253, 322, 322, 322], "highest_longitudinal_frequency_at_gamma_cm-1": 428, "frequencies_at_zone_boundary_cm-1": {"M": [74, 90, 100, 100, 156, 156, 158, 158, 188, 206, 252, 321, 330, 416, 416], "R": [78, 78, 78, 102, 102, 102, 189, 189, 211, 211, 211, 343, 431, 431, 431], "X": [86, 86, 109, 110, 110, 150, 162, 162, 191, 239, 239, 260, 334, 334, 476]}, "dispersion_cm-1": {"(ζ, 0, 0)": {"ζ = 0": [0, 0, 0, 115, 115, 142, 148, 148, 148, 253, 253, 253, 322, 322, 428], "ζ = 1/8*": [32, 32, 49, 116, 116, 148, 149, 149, 150, 251, 251, 254, 323, 323, 434], "ζ = 1/4*": [60, 60, 85, 115, 115, 149, 154, 154, 167, 246, 246, 257, 327, 327, 451], "ζ = 3/8*": [79, 79, 104, 112, 112, 150, 159, 159, 184, 241, 241, 260, 332, 332, 468], "ζ = 1/2": [86, 86, 109, 110, 110, 150, 162, 162, 191, 239, 239, 260, 334, 334, 476]}, "(ζ, ζ, 0)": {"ζ = 0": [0, 0, 0, 115, 115, 142, 148, 148, 148, 253, 253, 253, 322, 322, 428], "ζ = 1/8*": [43, 45, 66, 117, 119, 144, 146, 149, 160, 245, 249, 260, 324, 338, 431], "ζ = 1/4": [73, 76, 98, 119, 124, 138, 148, 153, 201, 224, 238, 281, 330, 373, 433], "ζ = 3/8*": [83, 88, 102, 102, 142, 147, 153, 157, 201, 221, 238, 307, 331, 404, 424], "ζ = 1/2": [74, 90, 100, 100, 156, 156, 158, 158, 188, 206, 252, 321, 330, 416, 416]}, "(ζ, ζ, ζ)": {"ζ = 0": [0, 0, 0, 115, 115, 142, 148, 148, 148, 253, 253, 253, 322, 322, 428], "ζ = 1/8*": [52, 52, 77, 118, 118, 139, 156, 156, 156, 243, 243, 266, 339, 339, 427], "ζ = 1/4*": [82, 82, 99, 113, 113, 119, 179, 179, 197, 220, 220, 296, 378, 378, 419], "ζ = 3/8*": [89, 89, 93, 101, 102, 102, 193, 193, 205, 205, 215, 326, 416, 416, 422], "ζ = 1/2": [78, 78, 78, 102, 102, 102, 189, 189, 211, 211, 211, 343, 431, 431, 431]}}, "density_of_states": {"bin_width_cm-1": 25, "percent_of_modes": [0, 0, 2, 13, 19, 7, 8, 7, 10, 7, 2, 3, 2, 5, 3, 3, 4, 4, 1]}, "mean_frequency_cm-1": 204, "mean_frequency_by_element_cm-1": {"Ca": 183, "Sb": 96, "N": 378}, "debye_temperature_of_the_mean_frequency_K": 392, "widest_gap_cm-1": 0, "zero_point_energy_meV_per_atom": 38.0, "vibrational_free_energy_meV_per_atom": {"50 K": 38, "100 K": 35, "200 K": 18, "298 K": -8, "600 K": -131, "1000 K": -353}, "vibrational_entropy_J_per_K_mol_atoms": {"50 K": 2.7, "100 K": 9.5, "200 K": 21.6, "298 K": 30.2, "600 K": 46.7, "1000 K": 59.3}, "isochoric_heat_capacity_J_per_K_mol_atoms": {"50 K": 6.2, "100 K": 13.8, "200 K": 20.4, "298 K": 22.6, "600 K": 24.3, "1000 K": 24.7}, "isochoric_specific_heat_at_298_K_J_per_g_K": 0.442, "mean_on_site_force_constant_N_per_m": {"Ca": 90, "Sb": 71, "N": 121}, "rms_displacement_along_one_axis_at_298_K_Å": {"Ca": 0.095, "Sb": 0.087, "N": 0.079}, "rms_displacement_along_one_axis_at_0_K_Å": {"Ca": 0.052, "Sb": 0.039, "N": 0.058}}, "ground_state": {"method": "r²SCAN", "program": "dft", "energy_above_hull_meV_per_atom": 0, "magnetic_order": "none"}, "notes_on_the_results": {"notes": ["The zone's boundary is listed only where a wave doubles the cell. The softest mode there has 100% of its kinetic energy on Ca. Ca moves furthest.", "The spectrum has no gap wider than 6 cm⁻¹.", "The remaining notes are on the crystal's structure and ground state.", "Learned potentials relaxed some other structures of this formula and put them higher, and DFT didn't calculate them, so one may still be lower.", "Without spin–orbit coupling, a narrow gap in r²SCAN of a compound of Sb, Te, Hg or Tl can be too wide as well as too narrow."]}, "run_times": {"this_property": ["r²SCAN single point, 4 runs: from 8 s (5 atoms, 864 k-points) to 84 s (10 atoms, 432 k-points) on 4 vCPUs, summing to 3.0 min.", "r²SCAN single point, 12 runs: from 10 s (5 atoms, 864 k-points) to 96 s (20 atoms, 216 k-points) on 16 vCPUs, summing to 6.7 min.", "r²SCAN DFPT permittivity and Born charges with their ground state (5 atoms, 500 k-points, 2,916-point k-mesh for the density and further k-points of its own for the field's response): 1.9 min on 4 vCPUs (Intel Xeon 6975P-C).", "phonopy, phonon spectrum and thermal properties from given force constants (5 atoms): 2 s on 4 vCPUs (AMD EPYC).", "phonopy, phonon density of states from given force constants (5 atoms): 2 s on 4 vCPUs (AMD EPYC).", "phonopy, phonon dispersion from given force constants (5 atoms): 1 s on 4 vCPUs (Intel Xeon).", "Together these used 2.1 vCPU-hours."]}}